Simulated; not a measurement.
{"formula": "C15H13ClN2O", "space_group": "P2_1", "property": "refractive index and optical absorption", "method": {"name": "r²SCAN+rVV10 by independent particles, moved to HSE06's gap, without excitons, local fields, phonons or spin–orbit coupling", "program": "dft", "known_error": "In our tests on three crystals of molecules or rare-gas atoms the refractive index was 6 to 9% too high, partly because their relaxed cells are denser than the measured ones."}, "notes": ["Local fields, which are strong in a molecule or a molecular ion, would lower the index most along its bonds, and can halve the birefringence, though they hardly changed a carbonate's.", "The onsets rest on HSE06's gap, which is too narrow in such crystals, and leave out excitons, which lower a real edge and so take back much of that error, or reverse it. In our two tests, that gap lay 0.3 and 0.4 eV above the measured edge of absorption.", "Coordinates of k are in the reciprocal axes of the conventional cell.", "The remaining notes are on the crystal's structure and ground state.", "In a crystal of molecules, the gap in r²SCAN+rVV10 was typically 35 to 45% narrower than by G₀W₀ in our tests."], "values": {"refractive_index_at_long_wavelengths": 1.79, "electronic_permittivity": 3.21, "refractive_index_at_589_nm": 1.85, "refractive_index_at_589_nm_by_polarisation": {"along b": 1.73, "perpendicular to the bc plane": 1.84, "along c": 1.96}, "birefringence_at_long_wavelengths": 0.2, "birefringence_at_589_nm": 0.236, "abbe_number": 19, "onset_of_direct_absorption_at_1_per_μm_eV": 4.29, "onset_above_band_gap_eV": 0.06, "onset_of_direct_absorption_at_10_per_μm_eV": 4.29, "direct_absorption_at_589_nm_per_μm": 0, "efficiency_of_an_ideal_solar_cell_0.5_μm_thick_by_direct_absorption_percent": 0.0}, "structure": {"cell": {"a": 6.511, "b": 7.818, "c": 12.74, "beta": 100.1}, "sites": [["C", "2a", 0.0347, 0.0079, 0.1542], ["C", "2a", 0.097, 0.9097, 0.2446], ["C", "2a", 0.1742, 0.0351, 0.0848], ["C", "2a", 0.179, 0.5, 0.5407], ["C", "2a", 0.2804, 0.7792, 0.6973], ["C", "2a", 0.2976, 0.8393, 0.2657], ["C", "2a", 0.3006, 0.3654, 0.2468], ["C", "2a", 0.3493, 0.8734, 0.7894], ["C", "2a", 0.3508, 0.6289, 0.5295], ["C", "2a", 0.3662, 0.7372, 0.3613], ["C", "2a", 0.3729, 0.9643, 0.1031], ["C", "2a", 0.3694, 0.2709, 0.3386], ["C", "2a", 0.4207, 0.7268, 0.6326], ["C", "2a", 0.4334, 0.8653, 0.1935], ["C", "2a", 0.4412, 0.4168, 0.1825], ["H", "2a", -0.0104, 0.8848, 0.2989], ["H", "2a", 0.0547, 0.1545, 0.5394], ["H", "2a", 0.1203, 0.5631, 0.8629], ["H", "2a", 0.1288, 0.9551, 0.4896], ["H", "2a", 0.1167, 0.7455, 0.6759], ["H", "2a", 0.1372, 0.3994, 0.2251], ["H", "2a", 0.2393, 0.9133, 0.8395], ["H", "2a", 0.2599, 0.2298, 0.3887], ["H", "2a", 0.3863, 0.4913, 0.1113], ["H", "2a", 0.4116, 0.31, 0.7901], ["H", "2a", 0.4781, 0.9871, 0.0475], ["H", "2a", 0.4828, 0.5514, 0.5134], ["H", "2a", 0.497, 0.6504, 0.359], ["O", "2a", 0.2262, 0.363, 0.5874], ["N", "2a", 0.017, 0.0422, 0.5002], ["N", "2a", 0.2782, 0.747, 0.4431], ["Cl", "2a", 0.0966, 0.1611, 0.9729]], "relaxed_in": "r²SCAN+rVV10", "starting_structure": "a measured one from the Crystallography Open Database"}, "ground_state": {"method": "r²SCAN+rVV10", "program": "dft", "energy_above_hull_meV_per_atom": 229, "magnetic_order": "none"}, "notes_on_the_results": {"notes": ["Every transition is moved up by 0.84 eV, which makes the least direct gap 4.29 eV, as in HSE06. The band gap in HSE06 is 4.22 eV, and without phonons nothing is absorbed between the two.", "The transition across r²SCAN+rVV10's least direct gap, at a point near k = (0.43, 0.06, −0.28), is weak: its Kane energy 2|p|²/m is 0.80 eV, as a mean over polarisations. The first transition at that point whose mean Kane energy is 1 eV or more lies 0.11 eV higher. But absorption is strong just above that gap, so the transition across the least direct gap doesn't describe the edge.", "The polarisations' onsets lie close together: their spread, from where one reaches 1 per μm to where all do, is 0.02 eV.", "Up to 11 eV, the mean ε₂, smoothed by 0.1 eV, has peaks of 4.4 at 4.4 eV, 5.4 at 6.2 eV, 1.6 at 7.2 eV and 1.1 at 8.9 eV.", "The remaining notes are on the crystal's structure and ground state.", "Its volume ends 7% smaller than in the measured structure from which it began. The calculation leaves out thermal and zero-point expansion."]}, "run_times": {"this_property": ["HSE06 single point with band energies (64 atoms, 12 k-points, bands at 8 k-points): 38 s on 16 vCPUs (AMD EPYC).", "r²SCAN+rVV10 single point with independent-particle optics (64 atoms, 30 k-points, 251 bands, k·p interpolation between the k-points): 2.2 min on 16 vCPUs (AMD EPYC).", "r²SCAN+rVV10 single point with independent-particle optics (64 atoms, 30 k-points, 1 k-point for the optics, 90 empty bands): 46 s on 16 vCPUs (Intel Xeon).", "Together these used 58 vCPU-minutes."]}}